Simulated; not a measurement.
{"formula": "PbSe2O5", "space_group": "P2_1/c", "property": "lattice thermal conductivity", "of": {"temperature_K": 300}, "method": {"name": "the phonons' Boltzmann equation with three-phonon, four-phonon and isotope scattering, and wave-like tunnelling between branches, on forces from r²SCAN", "program": "The DFT code, phono3py 4.13 and FourPhonon 1.3, with our own scripts for the force constants", "known_error": "In our test of r²SCAN near 300 K on 7 crystals with such strongly damped phonons, it was typically a factor of 1.4 from the measured value, and mostly too low."}, "notes": ["The conductivity is a mean over directions, for the perfect lattice as it is at 0 K, whether or not that survives to this temperature.", "The force constants were fitted to the forces in 70 randomly displaced supercells, with Born charges found by perturbation theory with r²SCAN.", "The strongest bonds set the cubic forces' share, which says little of a loosely held atom.", "The carriers' medians are weighted by the heat that each mode carries, and that of the free path needn't be the product of the other two. These medians follow whichever modes still carry the heat, so more scattering can raise them.", "Branches are counted from the lowest at each wavevector.", "The phonons' mesh has 165 wavevectors, and a listed mode's share of the heat is that of all its equivalent wavevectors together. The modes nearest Γ also stand for the longer waves that the mesh misses, so their shares, and those of the lowest frequencies, depend on the mesh. The four-phonon rates are sampled at random, so the lifetime and share of a mode that is scattered mostly that way can be far off.", "Tunnelling between branches is in the conductivity, and is left out of the shares of the heat and of the medians.", "An element's sites are numbered in the order in which the structure lists them.", "Wavevectors q are in the reciprocal axes of the conventional cell.", "The vibrations are calculated without spin–orbit coupling, which can shift them with such heavy atoms.", "The remaining notes are on the crystal's structure and ground state.", "The gap in r²SCAN is typically 20 to 30% too narrow, by our tests.", "With spin–orbit coupling a gap in r²SCAN is usually too narrow, so it needn't be nearer the real one than the gap without."], "caution": "Some of these results are doubtful; see the notes after them.", "values": {"conductivity_W_per_m_K": 0.7, "conductivity_by_axis_W_per_m_K": {"a": 0.72, "b": 0.76, "c": 0.68}, "principal_conductivities_W_per_m_K": [0.62, 0.74, 0.76], "isotopically_pure_conductivity_W_per_m_K": 0.71, "conductivity_in_100_nm_grains_W_per_m_K": 0.64, "conductivity_by_axis_within_one_100_nm_grain_W_per_m_K": {"a": 0.65, "b": 0.69, "c": 0.63}, "frequency_below_which_heat_is_carried_in_100_nm_grains_cm-1": {"50%": 27, "90%": 323}, "percent_of_heat_by_the_lowest_three_branches_in_100_nm_grains": 60, "lattice_thermal_diffusivity_mm2_per_s": 0.34, "isochoric_heat_capacity_MJ_per_m3_K": 2.05, "heat_carriers": {"median_free_path_nm": 9.5, "median_speed_km_per_s": 1.5, "median_lifetime_ps": 6.8, "percent_of_heat_capacity_that_carries_half_the_heat": 0.6}, "frequency_below_which_heat_is_carried_cm-1": {"50%": 26, "90%": 232}, "percent_of_heat_by_frequency_cm-1": {"0 to 100": 84, "100 to 200": 6, "200 to 300": 1, "300 to 400": 2, "400 to 500": 1, "500 to 600": 4, "over 600": 2}, "percent_of_heat_by_branch": {"1": 22, "2": 24, "3": 19, "4": 5, "5": 4, "6": 1, "7 to 96": 25}, "modes_that_carry_the_most_heat": [{"branch": 3, "at": "q = (0, 1/5, 0)", "equivalent_wavevectors": 2, "frequency_cm-1": 23, "speed_km_per_s": 3.0, "lifetime_ps": 13, "percent_of_heat": 4.3}, {"branch": 2, "at": "q = (1/11, 1/5, 0)", "equivalent_wavevectors": 4, "frequency_cm-1": 18, "speed_km_per_s": 1.7, "lifetime_ps": 18, "percent_of_heat": 3.3}, {"branch": 3, "at": "q = (1/11, 0, 0)", "equivalent_wavevectors": 2, "frequency_cm-1": 18, "speed_km_per_s": 2.4, "lifetime_ps": 15, "percent_of_heat": 3.1}, {"branch": 3, "at": "q = (1/11, 1/5, 0)", "equivalent_wavevectors": 4, "frequency_cm-1": 27, "speed_km_per_s": 2.5, "lifetime_ps": 7.5, "percent_of_heat": 3.0}, {"branch": 2, "at": "q = (1/11, 1/5, −1/3)", "equivalent_wavevectors": 4, "frequency_cm-1": 21, "speed_km_per_s": 1.8, "lifetime_ps": 12, "percent_of_heat": 2.9}, {"branch": 1, "at": "q = (1/11, 0, 0)", "equivalent_wavevectors": 2, "frequency_cm-1": 10, "speed_km_per_s": 1.7, "lifetime_ps": 26, "percent_of_heat": 2.8}, {"branch": 2, "at": "q = (1/11, 0, −1/3)", "equivalent_wavevectors": 2, "frequency_cm-1": 16, "speed_km_per_s": 1.6, "lifetime_ps": 20, "percent_of_heat": 2.5}, {"branch": 1, "at": "q = (1/11, 0, −1/3)", "equivalent_wavevectors": 2, "frequency_cm-1": 15, "speed_km_per_s": 1.7, "lifetime_ps": 16, "percent_of_heat": 2.3}], "heat_capacity_weighted_anharmonic_linewidth_percent_of_frequency": 6.4, "cubic_forces_at_classical_thermal_displacements_percent_of_harmonic": 15, "four_phonon_percent_of_heat_carrying_phonons_scattering": 20, "tunnelling_percent_of_conductivity": 39}, "structure": {"cell": {"a": 4.594, "b": 9.542, "c": 12.576, "beta": 110.76}, "sites": [["Pb", "4e", 0.0373, 0.0422, 0.3467], ["Se", "4e", 0.3602, 0.6459, 0.5819], ["Se", "4e", 0.4048, 0.248, 0.6121], ["O", "4e", 0.2135, 0.7243, 0.8498], ["O", "4e", 0.2552, 0.0899, 0.556], ["O", "4e", 0.32, 0.16, 0.9751], ["O", "4e", 0.3846, 0.6928, 0.1359], ["O", "4e", 0.4549, 0.0448, 0.8071]], "relaxed_in": "r²SCAN", "starting_structure": "a measured one from the Crystallography Open Database"}, "ground_state": {"method": "r²SCAN", "program": "dft", "energy_above_hull_meV_per_atom": 0, "magnetic_order": "none"}, "notes_on_the_results": {"notes": ["The direction of the lowest principal value lies 26° from the normal to a and b.", "The conductivity would be 18% higher without four-phonon scattering, and unchanged in the relaxation-time approximation.", "Our own correction for the longest sound waves, which phono3py's mesh samples poorly, gives 11% of the conductivity.", "The grains' walls are taken to scatter every phonon. The conductivity in grains includes 0.27 W/(m K) of tunnelling, which was calculated again with the walls' scattering added to the modes' widths. The values by axis within one grain include tunnelling.", "Tunnelling isn't calculated again for the mean values without four-phonon scattering and with one isotope of each element, but is held at 0.27 W/(m K).", "By the fitted force constants, the lowest optical mode at Γ is 32 cm⁻¹, moving the atoms mostly along b, with 40% of its kinetic energy on Se (25% on Se2 and 15% on Se1), 38% on Pb and 22% on O; and the lowest mode of the waves that double the cell, at q = (0, 0, 1/2), is 17 cm⁻¹, with 48% of its kinetic energy on Pb, 34% on Se (17% on Se1 and 17% on Se2) and 18% on O. Under 40 cm⁻¹ the fit can be off by tens of cm⁻¹, and can hide a weak instability. A mode can be low because its atoms are heavy, so these shares needn't show which atom is held most loosely.", "At 300 K its phonons are strongly damped. Heat then also shifts their frequencies, which is left out, and can change the value by a third or more.", "A separate calculation of its harmonic spectrum, by frozen waves, found no imaginary mode at its own wavevectors.", "The remaining notes are on the crystal's structure and ground state.", "The ground state's band edges weren't searched for again with spin–orbit coupling, so its gap with that may be too wide."]}, "run_times": {"this_property": ["Drawing of randomly displaced supercells: 3 s on 4 vCPUs (AMD EPYC).", "r²SCAN single point, 74 runs: from 9 s (96 atoms, 2 k-points) to 69 s (96 atoms, 2×2×2 k-mesh) on 16 vCPUs, summing to 38 min.", "r²SCAN DFPT permittivity and Born charges with their ground state (32 atoms, 20 k-points, further k-points of its own for the field's response): 40 s on 16 vCPUs (Intel Xeon).", "phono3py and FourPhonon, phonon Boltzmann transport with three-phonon scattering and randomly sampled four-phonon processes, after a fit of force constants to given forces (32 atoms, 165 three-phonon q-points): 11 min on 16 vCPUs (AMD EPYC).", "Together these used 13 vCPU-hours."]}}